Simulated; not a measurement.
{"formula": "SnSiSe3", "space_group": "P2_1/c", "property": "refractive index and optical absorption", "method": {"name": "r²SCAN+rVV10 by independent particles, moved to HSE06's gap, without excitons, local fields, phonons or spin–orbit coupling", "program": "dft", "known_error": "In our tests on 54 crystals with direct gaps over 1.2 eV, it missed the refractive index measured below the gap by 3% on average, while Abbe numbers were about a quarter too high, and absorption near the edge was often only half the measured."}, "notes": ["Local fields would lower the index and the absorption most for light polarised perpendicular to its layers. In our tests on four layered semiconductors, that index less the one within the layers was 0.2 to 0.6 too high, so a large birefringence may be half the real one, and a small one many times too small or of the wrong sign.", "The onsets share the error of HSE06's gap. In our tests on 150 semiconductors to which it gave 1 to 4 eV, HSE06 missed the measured gap by 0.3 eV on average, and was up to about 1 eV too narrow in ionic ones.", "Coordinates of k are in the reciprocal axes of the conventional cell.", "The remaining notes are on the crystal's structure and ground state.", "The gap in r²SCAN+rVV10 is typically 20 to 30% too narrow, by our tests."], "structure": {"cell": {"a": 7.502, "b": 10.893, "c": 7.007, "beta": 105.83}, "sites": [["Sn", "4e", 0.1307, 0.0617, 0.2821], ["Si", "4e", 0.3125, 0.7151, 0.4887], ["Se", "4e", 0.0481, 0.6756, 0.9072], ["Se", "4e", 0.23, 0.5156, 0.4224], ["Se", "4e", 0.5102, 0.7237, 0.8065]], "relaxed_in": "r²SCAN+rVV10", "starting_structure": "a calculated one from the Alexandria database"}, "values": {"refractive_index_at_long_wavelengths": 2.82, "electronic_permittivity": 7.95, "refractive_index_at_589_nm": 3.2, "refractive_index_at_589_nm_by_polarisation": {"at 36° from a": 2.97, "at 20° from c": 3.2, "along b": 3.42}, "birefringence_at_long_wavelengths": 0.182, "birefringence_at_589_nm": 0.454, "abbe_number": null, "onset_of_direct_absorption_at_1_per_μm_eV": 2.23, "onset_above_band_gap_eV": 0.02, "onset_of_direct_absorption_at_10_per_μm_eV": 2.84, "direct_absorption_at_589_nm_per_μm": 0, "efficiency_of_an_ideal_solar_cell_0.5_μm_thick_by_direct_absorption_percent": 17.3}, "ground_state": {"method": "r²SCAN+rVV10", "program": "dft", "energy_above_hull_meV_per_atom": 10, "magnetic_order": "none"}, "notes_on_the_results": {"notes": ["Every transition is moved up by 0.37 eV, which makes the least direct gap 2.23 eV, as in HSE06. That is also its band gap, to within 0.02 eV.", "The transition across r²SCAN+rVV10's least direct gap, at the zone-boundary point k = (0.5, 0, 0), is allowed: its Kane energy 2|p|²/m is 1.23 eV, as a mean over polarisations. That is summed over the 2 transitions within about 0.03 eV of the lowest.", "Some polarisation reaches 1 per μm at 2.23 eV, and at 2.67 eV all of them do, a spread of 0.45 eV. The first polarisation lies along b and the last at 35° from a, 90° apart.", "Up to 9 eV, the mean ε₂, smoothed by 0.1 eV, has a peak of 13 at 4.0 eV.", "The mean index rises by 0.3235 from 656 to 486 nm, for an Abbe number of 6.8, which doesn't count, since the crystal absorbs at or near those wavelengths.", "Sunlight (AM1.5G) offers 10.5 mA/cm² above the band gap of 2.21 eV, of which a film 500 nm thick on a mirror, with no reflection at its front, absorbs 9.9. With only the radiative loss of a perfect absorber with that gap, a film's efficiency would be 17.3%."]}, "run_times": {"this_property": ["HSE06 single point with band energies (20 atoms, 20 k-points, bands at 8 k-points): 34 s on 32 vCPUs (AMD EPYC).", "r²SCAN+rVV10 single point with independent-particle optics (20 atoms, 32 k-points, 230 bands, k·p interpolation between the k-points): 42 s on 16 vCPUs (AMD EPYC).", "r²SCAN+rVV10 single point with independent-particle optics (20 atoms, 32 k-points, 1 k-point for the optics, 37 empty bands): 23 s on 16 vCPUs (AMD EPYC).", "Together these used 35 vCPU-minutes."]}}